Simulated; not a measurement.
{"formula": "Ga2SeS", "space_group": "P-3m1", "property": "phonon spectrum", "method": {"name": "harmonic phonons by finite displacements in r²SCAN+rVV10", "program": "The DFT code for the forces and phonopy 4.13 for the interpolation, with our own scripts for the force constants and sums", "known_error": "In our tests of r²SCAN on insulators without moments, the highest optical frequency at Γ, without any longitudinal shift, was typically 1.3% from the measured one (91 crystals) and the entropy at 298 K 1.2% (62), with nine in ten within about 6 and 4%, but one soft polar mode was 30% too low."}, "notes": ["The force constants are from frozen waves at 4 distinct wavevectors, on a superlattice that is at least 7 Å across.", "The LO–TO splitting is from Born charges and ε∞ found by perturbation theory with r²SCAN.", "The sums over the modes are given whether or not the crystal survives to each temperature, and leave out anharmonicity and thermal expansion.", "An instability between the calculated wavevectors could be missed, as could a weak one to a uniform strain.", "The Debye temperature is that of a Debye spectrum with the same mean frequency, and can lie far from the usual one, which rests on the sound waves.", "The dispersion's lines are in the reciprocal axes of the conventional cell, and run from Γ up to the wave that doubles the primitive cell. A point with * is interpolated, which is least sure for the lowest branches, and can make a real mode imaginary. At ζ = 0 the longitudinal modes have their shift for that direction. On a superlattice under 10 Å across, a low mode with * can be off by half or more, as one was in our test of HfVGe.", "The remaining notes are on the crystal's structure and ground state.", "The gap in r²SCAN+rVV10 is typically 20 to 30% too narrow, by our tests."], "caution": "Some of these results are doubtful; see the notes after them.", "structure": {"cell": {"a": 3.668, "c": 15.828}, "sites": [["Ga", "2d", "1/3", "2/3", 0.1655], ["Ga", "2d", "1/3", "2/3", 0.3193], ["Se", "2d", "1/3", "2/3", 0.6051], ["S", "2d", "1/3", "2/3", 0.8996]], "relaxed_in": "r²SCAN+rVV10", "starting_structure": "a calculated one from the Materials Project"}, "values": {"has_imaginary_modes": false, "highest_frequency_cm-1": 346, "optical_frequencies_at_gamma_cm-1": [20, 20, 39, 65, 65, 68, 68, 153, 160, 219, 219, 219, 219, 276, 279, 279, 280, 280, 286, 338, 343], "frequencies_at_zone_boundary_cm-1": {"A": [14, 14, 14, 14, 27, 27, 66, 66, 67, 67, 156, 158, 219, 219, 219, 219, 279, 279, 280, 280, 285, 286, 341, 343], "M": [72, 74, 80, 80, 86, 88, 108, 109, 152, 156, 188, 191, 219, 220, 243, 246, 274, 276, 280, 283, 290, 297, 344, 346], "L": [72, 73, 80, 81, 85, 87, 108, 109, 153, 155, 190, 190, 219, 220, 243, 246, 274, 276, 280, 283, 290, 297, 344, 346]}, "dispersion_cm-1": {"(ζ, 0, 0)": {"ζ = 0": [0, 0, 0, 20, 20, 39, 65, 65, 68, 68, 153, 160, 219, 219, 219, 229, 276, 279, 280, 280, 286, 319, 338, 343], "ζ = 1/8*": [24, 29, 35, 44, 59, 62, 72, 75, 92, 95, 152, 158, 219, 219, 230, 241, 272, 277, 279, 280, 294, 327, 335, 337], "ζ = 1/4*": [49, 52, 55, 56, 88, 89, 91, 94, 129, 135, 161, 163, 219, 220, 242, 249, 266, 266, 279, 281, 303, 319, 335, 339], "ζ = 3/8*": [67, 69, 70, 72, 88, 93, 102, 104, 149, 154, 179, 182, 219, 220, 244, 247, 268, 270, 279, 283, 296, 305, 341, 344], "ζ = 1/2": [72, 74, 80, 80, 86, 88, 108, 109, 152, 156, 188, 191, 219, 220, 243, 246, 274, 276, 280, 283, 290, 297, 344, 346]}, "(ζ, ζ, 0)": {"ζ = 0": [0, 0, 0, 20, 20, 39, 65, 65, 68, 68, 153, 160, 219, 219, 219, 229, 276, 279, 280, 280, 286, 319, 338, 343], "ζ = 1/6*": [54, 59, 69, 74, 85, 89, 103, 107, 134, 136, 164, 164, 222, 223, 243, 249, 264, 264, 282, 284, 303, 317, 334, 337], "ζ = 1/4*": [57, 61, 71, 71, 109, 110, 122, 126, 155, 156, 175, 176, 229, 230, 240, 241, 264, 265, 288, 291, 298, 304, 335, 336], "ζ = 1/3*": [45, 45, 71, 71, 125, 125, 125, 125, 168, 170, 176, 176, 234, 234, 235, 235, 265, 265, 286, 286, 303, 307, 332, 332], "ζ = 1/2": [72, 74, 80, 80, 86, 88, 108, 109, 152, 156, 188, 191, 219, 220, 243, 246, 274, 276, 280, 283, 290, 297, 344, 346]}, "(0, 0, ζ)": {"ζ = 0": [0, 0, 0, 20, 20, 39, 65, 65, 68, 68, 153, 160, 219, 219, 219, 219, 279, 279, 280, 280, 285, 286, 341, 343], "ζ = 1/8*": [4, 4, 7, 20, 20, 39, 65, 65, 67, 67, 153, 160, 219, 219, 219, 219, 279, 279, 280, 280, 285, 286, 341, 343], "ζ = 1/4*": [8, 8, 15, 19, 19, 36, 65, 65, 67, 67, 154, 159, 219, 219, 219, 219, 279, 279, 280, 280, 285, 286, 341, 343], "ζ = 3/8*": [11, 11, 17, 17, 21, 32, 65, 65, 67, 67, 155, 158, 219, 219, 219, 219, 279, 279, 280, 280, 285, 286, 341, 343], "ζ = 1/2": [14, 14, 14, 14, 27, 27, 66, 66, 67, 67, 156, 158, 219, 219, 219, 219, 279, 279, 280, 280, 285, 286, 341, 343]}}, "density_of_states": {"bin_width_cm-1": 20, "percent_of_modes": [0, 1, 5, 12, 7, 6, 4, 6, 5, 2, 3, 7, 6, 10, 11, 4, 7, 3]}, "mean_frequency_cm-1": 191, "mean_frequency_by_element_cm-1": {"Ga": 175, "Se": 159, "S": 254}, "debye_temperature_of_the_mean_frequency_K": 366, "widest_gap_cm-1": 28, "branch_groups": [{"branches": 12, "range_cm-1": [0, 191], "kinetic_energy_percent": {"Ga": 57, "Se": 31, "S": 13}}, {"branches": 4, "range_cm-1": [219, 249], "kinetic_energy_percent": {"Ga": 54, "Se": 45}}, {"branches": 8, "range_cm-1": [263, 346], "kinetic_energy_percent": {"S": 55, "Ga": 38}}], "zero_point_energy_meV_per_atom": 35.5, "vibrational_free_energy_meV_per_atom": {"50 K": 35, "100 K": 31, "200 K": 13, "298 K": -16, "600 K": -145, "1000 K": -376}, "vibrational_entropy_J_per_K_mol_atoms": {"50 K": 4.0, "100 K": 11.1, "200 K": 23.4, "298 K": 32.2, "600 K": 48.8, "1000 K": 61.4}, "isochoric_heat_capacity_J_per_K_mol_atoms": {"50 K": 6.8, "100 K": 14.1, "200 K": 20.9, "298 K": 22.9, "600 K": 24.4, "1000 K": 24.7}, "isochoric_specific_heat_at_298_K_J_per_g_K": 0.366, "mean_on_site_force_constant_N_per_m": {"Ga": 162, "Se": 145, "S": 135}, "rms_displacement_along_one_axis_at_298_K_Å": {"Ga": 0.109, "Se": 0.108, "S": 0.106}, "rms_displacement_along_one_axis_at_0_K_Å": {"Ga": 0.045, "Se": 0.044, "S": 0.052}, "rms_displacement_by_axis_at_298_K_Å": {"Ga": {"c": 0.115, "perpendicular to c": 0.106}, "Se": {"c": 0.122, "perpendicular to c": 0.1}, "S": {"c": 0.123, "perpendicular to c": 0.097}}}, "measured": ["Measured on GaSe0.5S0.5 (alloy, layered hexagonal, P63/mmc): highest zone-centre phonon 340 cm⁻¹ (Raman spectroscopy)."], "ground_state": {"method": "r²SCAN+rVV10", "program": "dft", "energy_above_hull_meV_per_atom": 11, "magnetic_order": "none"}, "notes_on_the_results": {"notes": ["The optical frequencies at Γ are without the shift of the longitudinal modes, which takes none above the highest.", "The zone's boundary is listed only where a wave doubles the cell. The softest mode there has 57% of its kinetic energy on Ga, 30% on Se and 14% on S, and moves the atoms mostly perpendicular to c.", "The displacements are rough, since they rest on long waves that slide layers, chains or molecules past one another."]}, "run_times": {"this_property": ["r²SCAN+rVV10 single point (8 atoms, 200 k-points): 8 s on 4 vCPUs (AMD EPYC).", "r²SCAN+rVV10 single point, 28 runs: from 8 s (8 atoms, 200 k-points) to 23 s (16 atoms, 100 k-points) on 16 vCPUs (AMD EPYC), summing to 7.2 min.", "r²SCAN DFPT permittivity and Born charges with their ground state (8 atoms, 144 k-points, further k-points of its own for the field's response): 78 s on 4 vCPUs (Intel Xeon Platinum 8488C).", "phonopy, phonon spectrum and thermal properties from given force constants (8 atoms): 2 s on 4 vCPUs (Intel Xeon).", "phonopy, phonon density of states from given force constants (8 atoms): 2 s on 4 vCPUs (Intel Xeon).", "phonopy, phonon dispersion from given force constants (8 atoms): 2 s on 4 vCPUs (Intel Xeon).", "Together these used 2.0 vCPU-hours."]}}